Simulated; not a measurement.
{"formula": "K2Tl3Br5", "space_group": "C2/m", "property": "relaxed structure and formation energy", "method": {"name": "r²SCAN+rVV10", "program": "our DFT code"}, "notes": ["A learned potential took the relaxation's first steps, and DFT finished it. No distortion of lower symmetry was looked for, except any that an order of spins or orbitals brings, so the crystal may be unstable against one.", "The values with spin–orbit coupling rest on a further run, with no atom moved. All the others leave it out. In our tests on six compounds, our DFT code and VASP differed by 0.01 eV per atom on average in the coupling's effect on the formation energy.", "The hull is built from a list of measured and predicted phases of these elements, in the same method. Most of those were relaxed by a learned potential and then loosely by DFT, which in a few left the potential's cell as it was.", "Without spin–orbit coupling, which lowers free atoms of Tl, Pb, Bi and Po, the cohesive energy is too high.", "A label such as Tl1 counts that element's sites, in the structure's order.", "The formation energy is relative to bcc K, hcp Tl and solid Br₂.", "Our list of phases has no other structure of this formula, so none was compared.", "Without spin–orbit coupling, the gap in r²SCAN+rVV10 of a halide of Tl or Pb is typically about 10% too narrow.", "With spin–orbit coupling a gap in r²SCAN+rVV10 is usually too narrow, so it needn't be nearer the real one than the gap without."], "values": {"formation_energy_eV_per_atom": -1.298, "energy_above_hull_meV_per_atom": 66, "cohesive_energy_eV_per_atom": 2.93, "band_gap_eV": 2.65, "gap_is_direct": false, "least_direct_gap_eV": 2.81, "density_g_per_cm3": 5.13, "volume_Å3_per_atom": 35.3, "magnetic_order": "none", "formation_energy_with_spin_orbit_eV_per_atom": -1.249, "band_gap_with_spin_orbit_eV": 2.49, "least_direct_gap_with_spin_orbit_eV": 2.65, "dimensions_of_bonding": 3, "is_polar": false, "nearest_neighbours_Å": {"Tl–Br": 3.15, "K–Br": 3.34}, "neighbours": {"K": "7 Br at 3.34 to 3.46 Å", "Tl1": "6 Br (2 at 3.29 and 4 at 3.34 Å) [TlBr₆ octahedron, angles 80 to 100°]", "Tl2": "5 Br at 3.15 to 3.27 Å", "Br1": "2 Tl at 3.15 Å and 4 K at 3.46 Å", "Br2": "4 Tl (2 at 3.21, 1 at 3.24 and 1 at 3.29 Å) and 2 K at 3.35 Å", "Br3": "3 Tl (1 at 3.27 and 2 at 3.34 Å) and 3 K (2 at 3.34 and 1 at 3.36 Å)"}, "lowest_mixture_of_other_formulas": [{"formula": "TlBr", "space_group": "Pm-3m", "share_of_atoms": 0.6, "formation_energy_eV_per_atom": -0.954, "structure_is_from": "the Materials Project"}, {"formula": "KBr", "space_group": "Fm-3m", "share_of_atoms": 0.4, "formation_energy_eV_per_atom": -1.979, "structure_is_from": "the Materials Project"}], "energy_above_that_mixture_meV_per_atom": 66}, "structure": {"cell": {"a": 17.171, "b": 4.325, "c": 11.862, "beta": 126.73}, "sites": [["K", "4i", 0.1648, 0, 0.7657], ["Tl", "2a", 0, 0, 0], ["Tl", "4i", 0.3896, 0, 0.6366], ["Br", "2d", 0, 0.5, 0.5], ["Br", "4i", 0.2187, 0, 0.3009], ["Br", "4i", 0.3882, 0, 0.0743]], "relaxed_in": "r²SCAN+rVV10", "before_relaxation": {"source": "a calculated one from the Alexandria database", "space_group": "C2/m", "cell": {"a": 17.156, "b": 4.561, "c": 12.18, "beta": 125.92}, "sites": [["K", "4i", 0.1694, 0, 0.7704], ["Tl", "2a", 0, 0, 0], ["Tl", "4i", 0.3875, 0, 0.6319], ["Br", "2d", 0, 0.5, 0.5], ["Br", "4i", 0.2142, 0, 0.2987], ["Br", "4i", 0.3937, 0, 0.0828]]}}, "notes_on_the_results": {"notes": ["Through its 6 Br, Tl1 shares edges with 6 Tl, and corners with 2 Tl (Tl–Br–Tl 160°). Through its 5 Br, Tl2 shares edges with 4 Tl, and corners with 4 Tl (Tl–Br–Tl 85 to 180°). That count leaves out K.", "No moments survive from a start with parallel spins.", "The band gap is indirect, from a point near k = (1, 0.18, 0) to the zone-boundary point k = (0.5, 0.5, 0). The least direct gap lies at the zone-boundary point k = (0.5, 0.5, 0). Here k is in the reciprocal axes of the conventional cell."], "on_the_method": {"known_error": "On compounds with a large volume per atom in our tests, it missed measured formation enthalpies by 0.06 eV per atom and volumes by 1.7% on average. Its competing phases and elements may have used any of our builds. Put on one zero, their energies agreed within 0.13 meV per atom in nine of ten, but about one magnetic run in fifty ended in another state."}}, "run_times": {"relaxation_and_ground_state": ["The learned potential PET-MAD, first guess at the structure, which DFT may not use (10 atoms): 8 s on 4 vCPUs (AMD EPYC).", "Our DFT code, r²SCAN+rVV10 single point, 2 runs (10 atoms): 10 s (20 k-points) and 26 s (30 k-points, spin-polarised) on 4 vCPUs (Intel Xeon).", "Our DFT code, r²SCAN+rVV10 relaxation, 2 runs (10 atoms): 10 s (30 k-points, 7 steps) and 10 s (120 k-points, 2 steps) on 16 vCPUs (Intel Xeon).", "Our DFT code, r²SCAN+rVV10 single point with band energies, 2 runs (10 atoms, 36 k-points): 3 s (bands at 58 k-points) and 4 s (bands at 65 k-points) on 16 vCPUs (AMD EPYC).", "Our DFT code, r²SCAN+rVV10+SOC single point with band energies, 2 runs (10 atoms, 20 k-points): 5 s (with a search for the band edges over many further k-points) and 8 s (bands at 12 k-points) on 16 vCPUs.", "Together these used 14 vCPU-minutes."]}}